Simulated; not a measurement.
{"formula": "Na2Ba6Nb2O9(PO4)2", "space_group": "P-3m1", "property": "spin–orbit splittings at the band edges", "method": {"name": "r²SCAN with spin–orbit coupling", "program": "dft", "known_error": "In our tests on 11 semiconductors with no atom heavier than tellurium, r²SCAN's split-off energies were typically 5% under the measured ones (in Carrier and Wei, arXiv:cond-mat/0403409), while its gaps are usually too narrow, and its spin splittings have had only one test against measurement (Sakano et al., arXiv:1205.3005)."}, "notes": ["The bands, and so the gap, were made self-consistent with spin–orbit coupling, with no atom moved.", "The crystal has an inversion, which with time reversal keeps every level twofold, so no band's spins are split.", "The remaining notes are on the crystal's structure and ground state.", "In a wide-gap oxide of Ti, V, Nb, Ta, Mo or W, the gap in r²SCAN is typically 0 to 15% below the measured edge of absorption, by our tests."], "caution": "Some of these results are doubtful; see the notes after them.", "structure": {"cell": {"a": 5.821, "c": 14.571}, "sites": [["Na", "2c", 0, 0, 0.2537], ["Ba", "1a", 0, 0, 0], ["Ba", "1b", 0, 0, 0.5], ["Ba", "2d", "1/3", "2/3", 0.157], ["Ba", "2d", "1/3", "2/3", 0.681], ["Nb", "2d", "1/3", "2/3", 0.9122], ["P", "2d", "1/3", "2/3", 0.3951], ["O", "2d", "1/3", "2/3", 0.4999], ["O", "3e", 0.5, 0, 0], ["O", "6i", 0.1767, 0.8233, 0.8395], ["O", "6i", 0.1891, 0.8109, 0.3568]], "relaxed_in": "r²SCAN", "starting_structure": "a measured one from the Crystallography Open Database"}, "values": {"r²SCAN_gap_without_the_coupling_eV": 3.68, "r²SCAN_gap_with_the_coupling_eV": 3.67, "valence_top_at": "A", "conduction_bottom_at": "Γ", "valence_spin_splitting_meV": 0, "valence_spin_splitting_coefficient_α_eV_Å": 0, "conduction_spin_splitting_meV": 0, "conduction_spin_splitting_coefficient_α_eV_Å": 0}, "ground_state": {"method": "r²SCAN", "program": "dft", "energy_above_hull_meV_per_atom": 0, "magnetic_order": "none"}, "notes_on_the_results": {"notes": ["Without the coupling, the conduction edge at Γ has three levels within 150 meV. With it, the second pair of levels there lies 139 meV higher than the first, and the third 194 meV higher. The closest fit to one threefold level has a split-off energy of 75 meV. That doesn't count as a value, since unrelated levels can fit an energy so far under their spread by chance.", "Without the coupling, the valence edge isn't a threefold level that lies clear of the other bands, so it gets no split-off energy."]}, "run_times": {"this_property": ["r²SCAN+SOC single point with band energies (29 atoms, 36 k-points, with a search for the band edges over many further k-points): 33 s on 16 vCPUs (AMD EPYC)."]}}